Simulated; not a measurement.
{"formula": "YFeNiSi2", "space_group": "I-4m2", "property": "magnetic moments under pressure", "method": {"name": "r²SCAN, from cells of slightly less and more volume with the shape and atoms relaxed, at 0 K", "program": "dft", "known_error": "In our tests of r²SCAN on three strongly magnetic metals, the net moment's fall with pressure was within 12% of the measured one in two of them, but three times too small in YFe₂, and in 29 crystals whose d ln m/d ln V was 1 or more, another meta-GGA found no magnetic order in half, and typically differed by a factor of two in the rest."}, "notes": ["The remaining notes are on the crystal's structure and ground state.", "r²SCAN puts the magnetic metals Cr, Fe and Co too low in energy beside many of their compounds, so one that has been made can seem unstable, most of all where that element is among its competing phases.", "r²SCAN can give a metal moments that are too large, or that the real one lacks, and can choose the wrong order."], "values": {"log_moment_slope_with_log_volume": 2.26, "hydrostatic_bulk_modulus_GPa": 128}, "structure": {"cell": {"a": 3.969, "c": 9.572}, "sites": [["Y", "2a", 0, 0, 0], ["Fe", "2c", 0, 0.5, 0.25], ["Ni", "2d", 0, 0.5, 0.75], ["Si", "4e", 0, 0, 0.3705]], "relaxed_in": "r²SCAN", "starting_structure": "a calculated one from the Alexandria database"}, "ground_state": {"method": "r²SCAN", "program": "dft", "energy_above_hull_meV_per_atom": 10, "magnetic_order": "antiferromagnetic"}, "notes_on_the_results": {"notes": ["With 2% less and more volume (steps of 0.02 in ln V), and the shape and atoms relaxed, in the same magnetic order, the pressure changes by +2.66 and −2.45 GPa, which is a bulk modulus of 128 GPa. Each 1% of volume changes a by 0.34% and c by 0.33%.", "The integral of the spin density's size, which is 0.49 μB per atom, changes by −4.73% when squeezed and by +4.30% when stretched, so d ln m/d ln V is 2.26."]}, "run_times": {"this_property": ["r²SCAN relaxation in a fixed cell, 6 runs (10 atoms, 588 k-points, spin-polarised): from 26 s (1 step) to 54 s (3 steps) on 16 vCPUs (AMD EPYC), summing to 4.0 min."]}}